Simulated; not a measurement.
{"property": "how strain changes a hop's barrier", "host": "β-Si3N4", "formula": "Si3N4", "defect": "an interstitial Ag", "symbol": "Ag_i", "method": "Plane-wave PAW DFT, in a supercell of 168 sites with one k-point away from Γ, Gaussian smearing of 0.01 eV and no symmetry, at 0 K and without vibrations, dispersion or spin–orbit coupling. The starts are the lowest form and the highest saddle of the lowest path for long-range travel that a search with elastic bands had found in r²SCAN, without strain and with an older build. r²SCAN relaxed the atoms to 0.005 eV/Å without strain, and to 0.01 at each strain of the series. The saddle, to twice those forces, came from a minimum-mode search that tested its curvature and order once but not its ends, and was mostly followed by relaxations across that mode and our own Newton steps along it. HSE06 and PBEsol each moved the atoms again, without strain. Each method has its own lattice and elastic constants, and its cutoff's middle is 570 eV in r²SCAN, 510 eV in HSE06 and 510 eV in PBEsol. Each relaxed cell was searched for lower electronic states. A strained one starts from the unstrained structure and magnetic order, so another form may come lower under strain. Dipoles come from the stress less the perfect supercell's, averaged over the defect's own symmetry. Charged formation energies have Kumagai and Oba's correction, with r²SCAN's static permittivity and its slope in the strain. Their dipoles take the band edge's own slope, in place of the program's estimated offset. A barrier is a plain difference of energies.", "known_error": "This kind missed its check against measurements. The main methods missed five measured migration volumes, all small, by 93% of their mean size on average. Only one was in a host with a gap, germanium, where r²SCAN has the right sign but over twice the size. No saddle's anisotropy was checked. A migration volume can depend on the supercell's size, mostly in oxides and Ge. In r²SCAN a larger supercell changed 13 of 77 migration volumes by over 10% and 0.5 Å³, with a median of 19% among those. Ten of them were among the 32 in oxides, and two among the five in Ge.", "definitions": "Strain and stress are positive in tension. The conventional cell's a lies along x and its b in the plane of x and y, and tensors are listed as xx, yy, zz, yz, xz and xy. The elastic dipole is minus the formation energy's slope in the strain, with the atoms' chemical potentials fixed. The relaxation volume is that energy's slope in the pressure, where 1 Å³ is 6.24 meV/GPa. It's the crystal's change of volume at a fixed number of sites. An atom's listed neighbours are only its nearest, and may leave out bonds that are over about a tenth longer. A charged defect's values depend on where its electrons go, and have the Fermi level tied to the valence band's top unless they name the conduction band. Where a strain splits either edge, dipoles and slopes take its mean. The barrier is the saddle's energy over the lowest form's, which needn't lie beside it, and leaves out the defect's formation. The migration dipole is the saddle's less the mean over the lowest form's orientations, and a positive migration volume means that pressure raises the barrier. Under biaxial strain the crystal is a film on the named plane with a free face, and under uniaxial stress a bar along the named direction with free sides, both by linear elasticity.", "notes": ["This charge needn't be the stable one at a given Fermi level.", "Without strain, one such path runs only along one line, or any equivalent one, and the search found none as low that spreads further."], "host_crystal": {"space_group": "P6_3/m", "a_b_c_Å": {"r²SCAN": [7.605, 7.605, 2.906], "HSE06": [7.598, 7.598, 2.903], "PBEsol": [7.624, 7.624, 2.91]}, "volume_per_atom_Å3": {"r²SCAN": 10.4, "HSE06": 10.36, "PBEsol": 10.46}, "bulk_modulus_GPa": {"r²SCAN": 254, "HSE06": 257, "PBEsol": 241}, "elastic_constants_in_r²SCAN_GPa": {"C11": 436, "C12": 197, "C13": 113, "C33": 569, "C44": 109, "C66": 120}, "band_gap_eV": {"r²SCAN": 4.99, "HSE06": 5.78, "PBEsol": 4.18}, "gap_under_pressure_meV_per_GPa": {"r²SCAN": 14.4, "HSE06": 13.8, "PBEsol": 13.3}}, "lowest_form": {"charge": 1, "net_spin_μB": 0, "structure_in_r²SCAN": {"point_group_within_0.1_Å": "-6", "in_words": "One Ag lies between the sites, with 3 N at 2.40 Å, 3 Si at 2.75 Å and 6 N at 2.82 Å.", "nearest_atoms_Å": ["Ag 0.00 0.00 0.00", "N -1.36 -1.97 0.00", "N 2.39 -0.19 0.00", "N -1.03 2.17 0.00", "Si -2.49 1.17 0.00", "Si 2.25 1.57 0.00", "Si 0.23 -2.74 0.00", "N 1.38 1.98 1.45", "N 1.03 -2.19 -1.45", "N -2.41 0.20 -1.45", "N 1.03 -2.18 1.45", "N 1.38 1.98 -1.45", "N -2.41 0.20 1.45"]}, "Bader_charges_and_volumes_in_r²SCAN": "Ag +0.54 e and 16.7 Å³; the perfect host's N -2.41 e and 15.9 Å³; the perfect host's Si +3.22 e and 3.1 Å³", "elastic_dipole_eV": {"r²SCAN": [8.8, 8.8, 1.7, 0.0, 0.0, 0.0], "HSE06": [8.7, 8.7, 1.6, 0.0, 0.0, 0.0], "PBEsol": [7.1, 7.1, 2.2, 0.0, 0.0, 0.0]}, "relaxation_volume_Å3": {"r²SCAN": 4.1, "HSE06": 4.1, "PBEsol": 3.7}, "relaxation_volume_with_the_Fermi_level_at_the_conduction_band_Å3": {"r²SCAN": 6.5, "HSE06": 6.3, "PBEsol": 5.8}}, "saddle": {"charge": 1, "net_spin_μB": 0, "structure_in_r²SCAN": {"point_group_within_0.1_Å": "-3", "in_words": "One Ag lies between the sites, with 6 N at 2.52 Å and 6 Si at 2.83 Å.", "nearest_atoms_Å": ["Ag 0.00 0.00 0.00", "N -1.37 -1.98 0.72", "N 1.03 -2.18 -0.72", "N -2.40 0.20 -0.72", "N 2.40 -0.20 0.72", "N 1.37 1.98 -0.72", "N -1.03 2.18 0.72", "Si -2.25 -1.56 -0.74", "Si -2.47 1.17 0.74", "Si 2.47 -1.17 -0.74", "Si -0.23 2.73 -0.74", "Si 2.25 1.56 0.74", "Si 0.23 -2.73 0.74"]}, "Bader_charges_and_volumes_in_r²SCAN": "Ag +0.54 e and 16.7 Å³", "elastic_dipole_eV": {"r²SCAN": [9.1, 9.1, 1.4, 0.0, 0.0, 0.0], "HSE06": [9.0, 9.0, 1.3, 0.0, 0.0, 0.0], "PBEsol": [7.4, 7.4, 1.9, 0.0, 0.0, 0.0]}, "relaxation_volume_Å3": {"r²SCAN": 4.2, "HSE06": 4.1, "PBEsol": 3.8}, "relaxation_volume_with_the_Fermi_level_at_the_conduction_band_Å3": {"r²SCAN": 6.5, "HSE06": 6.3, "PBEsol": 5.9}}, "hop": {"largest_moves_between_its_ends": "Ag by (0.0, 0.0, 1.5) Å", "barrier_eV": {"r²SCAN": 0.07, "HSE06": 0.07, "PBEsol": 0.09}, "migration_dipole_eV": {"r²SCAN": [0.3, 0.3, -0.3, 0.0, 0.0, 0.0], "HSE06": [0.3, 0.3, -0.3, 0.0, 0.0, 0.0], "PBEsol": [0.3, 0.3, -0.4, 0.0, 0.0, 0.0]}, "migration_volume_Å3": {"r²SCAN": 0.1, "HSE06": 0.1, "PBEsol": 0.1}, "slopes_of_the_barrier": {"meV_per_%_of_biaxial_strain": {"(0 0 1)": {"r²SCAN": -7, "HSE06": -7, "PBEsol": -8}}, "meV_per_%_of_strain_under_uniaxial_stress": {"[1 0 0]": {"r²SCAN": -2, "HSE06": -2, "PBEsol": -2}}}, "classical_rates_with_an_assumed_prefactor_of_1e13_per_s": {"at_400_°C": "A method's barrier is under 3 kT, so such a rate doesn't apply.", "at_1000_°C": "A method's barrier is under 3 kT, so such a rate doesn't apply."}}, "agreement_of_the_methods": "Each of the defect's volumes and slopes has 3 methods. Of the 4 that aren't close to zero, they agree on every sign, and their range is a median 10% of the largest size.", "series_in_r²SCAN": {"hydrostatic_pressure": {"volume_change_%": [-1.5, 0.0, 1.5], "pressure_GPa": [3.93, 0.0, -3.69], "lowest_form": {"mean_distance_from_Ag_to_its_3_nearest_N_Å": [2.388, 2.396, 2.403]}, "saddle": {"mean_distance_from_Ag_to_its_6_nearest_N_Å": [2.507, 2.516, 2.525]}, "barrier_eV": [0.076, 0.075, 0.073]}, "biaxial_strain_on_(0 0 1)": {"strain_%": [-2.0, -1.0, 0.0, 1.0, 2.0], "stress_GPa": [-12.22, -6.0, 0.0, 5.76, 11.26], "volume_change_per_unit_strain": 1.6, "lowest_form": {"mean_distance_from_Ag_to_its_3_nearest_N_Å": [2.36, 2.378, 2.396, 2.414, 2.433]}, "saddle": {"mean_distance_from_Ag_to_its_6_nearest_N_Å": [2.479, 2.498, 2.516, 2.534, 2.554]}, "barrier_eV": [0.091, 0.082, 0.075, 0.068, 0.061]}, "uniaxial_stress_along_[1 0 0]": {"strain_%": [-1.0, 0.0, 1.0], "stress_GPa": [-3.38, 0.0, 3.43], "volume_change_per_unit_strain": 0.46, "lowest_form": {"mean_distance_from_Ag_to_its_3_nearest_N_Å": [2.391, 2.396, 2.401]}, "saddle": {"mean_distance_from_Ag_to_its_6_nearest_N_Å": [2.511, 2.516, 2.521]}, "barrier_eV": [0.076, 0.075, 0.072]}}, "run_times": ["r²SCAN relaxation and search for lower states of the perfect supercell, in the DFT code (168 atoms): 95 s on 8 vCPUs (AMD EPYC).", "r²SCAN relaxation and search for lower states, in the DFT code (169 atoms): 202 s on 8 vCPUs (AMD EPYC).", "r²SCAN relaxations and searches for lower states under strain of the perfect supercell, in the DFT code, 3 runs (168 atoms): 158 to 314 s each on 8 vCPUs (AMD EPYC).", "r²SCAN relaxations and searches for lower states under strain, in the DFT code (169 atoms): 1,917 s on 8 vCPUs (Intel Xeon).", "r²SCAN saddle search and search for lower states, in the DFT code (169 atoms): 1,048 s on 8 vCPUs (AMD EPYC).", "r²SCAN saddle searches and searches for lower states under strain, in the DFT code (169 atoms): 2,188 s on 8 vCPUs (Intel Xeon).", "HSE06 relaxation and search for lower states of the perfect supercell, in the DFT code (168 atoms): 25 s on one H200.", "HSE06 relaxation and search for lower states, in the DFT code (169 atoms): 26 s on one H200.", "HSE06 saddle search and search for lower states, in the DFT code (169 atoms): 26 s on one H200.", "PBEsol relaxation and search for lower states of the perfect supercell, in the DFT code (168 atoms): 61 s on 8 vCPUs (AMD EPYC).", "PBEsol relaxation and search for lower states, in the DFT code (169 atoms): 56 s on 8 vCPUs (AMD EPYC).", "PBEsol saddle search and search for lower states, in the DFT code (169 atoms): 76 s on 8 vCPUs (Intel Xeon)."]}